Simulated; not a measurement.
{"formula": "Rb2LiPa2Se6", "space_group": "C2/m", "property": "refractive index and optical absorption", "method": {"name": "r²SCAN+rVV10 by independent particles, moved to HSE06's gap, without excitons, local fields, phonons or spin–orbit coupling", "program": "dft", "known_error": "We have no test on magnets, and in our tests on 54 other crystals with direct gaps over 1.2 eV, it missed the refractive index measured below the gap by 3% on average."}, "notes": ["Spin–orbit coupling, which is left out, splits a partly filled f shell, and may change the gap and this spectrum markedly.", "The onsets share the error of HSE06's gap. We have no test on such magnets, and in our tests on four magnetic dioxides of actinides HSE06 missed the measured gap by 0.3 eV on average.", "Coordinates of k are in the reciprocal axes of the conventional cell.", "The remaining notes are on the crystal's structure and ground state.", "Few compounds of Pa have been made, so a missing competing phase is likelier than usual.", "A partly filled 5f shell has several states in r²SCAN, and a calculation can end in one that is up to 0.1 eV per atom above the lowest, with another gap and another ranking of the magnetic orders.", "r²SCAN puts the filled 5f levels of protactinium too high and the empty ones too low, so the real gap may be much wider than r²SCAN's.", "The ground state's two gaps alone don't show whether spin–orbit coupling has inverted the bands.", "With spin–orbit coupling a gap in r²SCAN+rVV10 is usually too narrow, unless the bands are inverted, so it needn't be nearer the real one than the gap without.", "r²SCAN+rVV10 can choose the wrong magnetic order, or give one to a crystal that really has none."], "caution": "Some of these results are doubtful; see the notes after them.", "structure": {"cell": {"a": 7.21, "b": 12.349, "c": 8.309, "beta": 105.26}, "sites": [["Rb", "4g", 0, 0.1616, 0], ["Li", "2c", 0, 0, 0.5], ["Pa", "4h", 0, 0.337, 0.5], ["Se", "4i", 0.2839, 0, 0.3021], ["Se", "8j", 0.2325, 0.1733, 0.6911]], "relaxed_in": "r²SCAN+rVV10", "starting_structure": "a calculated one from the Alexandria database"}, "values": {"refractive_index_at_long_wavelengths": 2.48, "electronic_permittivity": 6.16, "refractive_index_at_589_nm": 2.36, "refractive_index_at_589_nm_by_polarisation": {"along b": 2.13, "nearly perpendicular to the ab plane": 2.32, "at 3° from a": 2.59}, "birefringence_at_long_wavelengths": 0.669, "birefringence_at_589_nm": 0.458, "abbe_number": null, "onset_of_direct_absorption_at_1_per_μm_eV": 1.07, "onset_above_band_gap_eV": 0.04, "onset_of_direct_absorption_at_10_per_μm_eV": 1.08, "direct_absorption_at_589_nm_per_μm": 0.51, "efficiency_of_an_ideal_solar_cell_0.5_μm_thick_by_direct_absorption_percent": 23.3}, "ground_state": {"method": "r²SCAN+rVV10", "program": "dft", "energy_above_hull_meV_per_atom": 29, "magnetic_order": "ferromagnetic", "kind_of_order_is_decided_in_this_method": false}, "notes_on_the_results": {"notes": ["Every transition is moved up by 0.62 eV, which makes the least direct gap 1.07 eV, as in HSE06. The band gap in HSE06 is 1.03 eV, and without phonons nothing is absorbed between the two.", "The transition across r²SCAN+rVV10's least direct gap, at a point near k = (0.06, 0.46, −0.13), is weak: its Kane energy 2|p|²/m is 0.07 eV, as a mean over polarisations. No transition at that point up to 3.0 eV higher has a mean Kane energy of 1 eV. But absorption is strong just above that gap, so the transition across the least direct gap doesn't describe the edge.", "Some polarisation reaches 1 per μm at 1.07 eV, but from 2.57 to 2.79 eV none does, and only at 2.85 eV do they all. The first polarisation lies along b and the last at 7° from c, 90° apart. In between, the strongest absorption falls back to 0.28 per μm, at 2.71 eV.", "Up to 8 eV, the mean ε₂, smoothed by 0.1 eV, has peaks of 4.8 at 3.5 eV, 5.3 at 4.9 eV and 4.9 at 6.2 eV.", "Light of 589 nm lies above the direct gap, so the index there is the real part of a complex one, which we haven't tested and which can change fast with the wavelength. The mean index rises by 0.3308 from 656 to 486 nm, for an Abbe number of 4.1, which doesn't count, since the crystal absorbs at or near those wavelengths.", "Sunlight (AM1.5G) offers 46.5 mA/cm² above the band gap of 1.03 eV, of which a film 500 nm thick on a mirror, with no reflection at its front, absorbs 34.4. With only the radiative loss of a perfect absorber with that gap, a film's efficiency would be 23.3%. That is as uncertain as the absorption near the edge.", "The shift exceeds the gap that it corrects, so the strength of the absorption near the edge is uncertain. Where that absorption is strong, the index is uncertain too, even at long wavelengths. In a magnet one shift for all transitions is crude, and those within an ion's own shell, which colour many such crystals, are missing. With Pa, spin–orbit coupling could lower the edge by anything from almost nothing to about 1.2 eV, and no value from this spectrum is corrected for that. If p, d or f levels of Pa form a band edge, spin–orbit coupling mixes them, which can brighten a weak or forbidden transition, though not one that parity forbids, and can shrink the spread between polarisations. r²SCAN+rVV10 misplaces the f levels of Pa, so the transitions from or to them are unreliable.", "A weaker band lies below the main absorption, and the onset at 1 per μm may be either's.", "The remaining notes are on the crystal's structure and ground state.", "The ground state's moments on protactinium are the spins alone, without the orbital moments that spin–orbit coupling brings. The real moments on protactinium, and their order, may be quite different, or they may vanish.", "The magnetic order is undecided, since the lowest states are too close to rank with confidence."]}, "run_times": {"this_property": ["HSE06 single point with band energies, 2 runs (11 atoms, 3×3×3 k-mesh, bands at 8 k-points, spin-polarised): 6.0 to 7.6 min each on 16 vCPUs (Intel Xeon).", "PBEsol+U single point, 2 runs (11 atoms, 8 k-points, spin-polarised): 29 s each on 4 vCPUs (Intel Xeon).", "PBEsol+U search for the lowest filling of the orbitals (11 atoms, 8 k-points, spin-polarised, light settings): 65 s on 4 vCPUs (Intel Xeon).", "r²SCAN+rVV10 single point with independent-particle optics, 2 runs (11 atoms, 108 k-points, spin-polarised): 56 s (1 k-point for the optics, 39 empty bands) and 8.3 min (86 empty bands, k·p interpolation between the k-points) on 16 vCPUs (Intel Xeon).", "Together these used 6.2 vCPU-hours."]}}